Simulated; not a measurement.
{"formula": "Sr2NbO4", "space_group": "I4/mmm", "property": "band gap", "method": {"name": "HSE06, without phonons or spin–orbit coupling", "program": "dft", "known_error": "In our tests HSE06 left no gap in two magnets that are measured to have one of about 1 eV or more."}, "notes": ["The calculation keeps the crystal's symmetry, so it could miss a gap that needs orbitals or charges to order, or atoms to pair.", "Spin–orbit coupling, which is left out, can open a gap in a partly filled 4d or 5d shell.", "An atomic sphere holds only a third to three quarters of a 4d or 5d ion's spin.", "The remaining notes are on the crystal's structure and ground state.", "Without a U, r²SCAN can turn an insulating oxide or halide with moments into a metal.", "r²SCAN can give a metal moments that are too large, or that the real one lacks, and can choose the wrong order."], "structure": {"cell": {"a": 4.006, "c": 12.738}, "sites": [["Sr", "4e", 0, 0, 0.3532], ["Nb", "2a", 0, 0, 0], ["O", "4c", 0, 0.5, 0], ["O", "4e", 0, 0, 0.1635]], "relaxed_in": "r²SCAN", "starting_structure": "a calculated one from the Alexandria database"}, "values": {"band_gap_eV": 0.0, "sizes_of_the_largest_moments_within_atomic_spheres_μB": {"Nb": 0.27}}, "ground_state": {"method": "r²SCAN", "program": "dft", "energy_above_hull_meV_per_atom": 28, "band_gap_eV": 0.0, "magnetic_order": "antiferromagnetic"}, "run_times": {"this_property": ["HSE06 single point with band energies (14 atoms, 147 k-points, bands at 5 k-points, spin-polarised): 3.9 min on 16 vCPUs (Intel Xeon).", "HSE06 single point with band energies (14 atoms, 147 k-points, bands at 5 k-points, spin-polarised): 6.6 min on 32 vCPUs (AMD EPYC).", "PBEsol+U single point, 3 runs (14 atoms, 16 k-points, spin-polarised): 4 to 9 s each on 4 vCPUs (AMD EPYC), summing to 22 s.", "PBEsol+U search for the lowest filling of the orbitals (14 atoms, 16 k-points, spin-polarised, light settings): 72 s on 4 vCPUs (AMD EPYC).", "PBEsol+U single point (14 atoms, 16 k-points, spin-polarised): 7 s on 4 vCPUs (AMD EPYC).", "Together these used 4.7 vCPU-hours."]}}